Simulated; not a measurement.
{"formula": "Fe4Co2GeSi", "space_group": "P-4m2", "property": "magnetic moments under pressure", "method": {"name": "r²SCAN, from cells of slightly less and more volume with the shape and atoms relaxed, at 0 K", "program": "dft", "known_error": "In our tests of r²SCAN on three strongly magnetic metals, the net moment's fall with pressure was within 12% of the measured one in two of them, but three times too small in YFe₂, and in 29 crystals whose d ln m/d ln V was 1 or more, another meta-GGA found no magnetic order in half, and typically differed by a factor of two in the rest."}, "notes": ["The remaining notes are on the crystal's structure and ground state.", "r²SCAN puts the magnetic metals Cr, Fe and Co too low in energy beside many of their compounds, so one that has been made can seem unstable, most of all where that element is among its competing phases.", "r²SCAN can give a metal moments that are too large, or that the real one lacks, and can choose the wrong order."], "structure": {"cell": {"a": 3.978, "c": 5.635}, "sites": [["Fe", "1a", 0, 0, 0], ["Fe", "1c", 0.5, 0.5, 0.5], ["Fe", "2g", 0, 0.5, 0.2549], ["Co", "2g", 0, 0.5, 0.7445], ["Ge", "1b", 0.5, 0.5, 0], ["Si", "1d", 0, 0, 0.5]], "relaxed_in": "r²SCAN", "starting_structure": "a calculated one from the Open Quantum Materials Database"}, "values": {"log_moment_slope_with_log_volume": 1.46, "hydrostatic_bulk_modulus_GPa": 189}, "ground_state": {"method": "r²SCAN", "program": "dft", "energy_above_hull_meV_per_atom": 49, "magnetic_order": "ferromagnetic"}, "notes_on_the_results": {"notes": ["With 2% less and more volume (steps of 0.02 in ln V), and the shape and atoms relaxed, in the same magnetic order, the pressure changes by +3.92 and −3.63 GPa, which is a bulk modulus of 189 GPa. Each 1% of volume changes a by 0.37% and c by 0.26%.", "The integral of the spin density's size, which is 1.59 μB per atom, changes by −3.11% when squeezed and by +2.73% when stretched, so d ln m/d ln V is 1.46. The net moment changes by −0.357 and +0.312 μB per formula unit."]}, "run_times": {"this_property": ["r²SCAN relaxation in a fixed cell, 5 runs (8 atoms, 972 k-points, spin-polarised): from 13 s (1 step) to 33 s (3 steps) on 16 vCPUs (AMD EPYC), summing to 1.8 min."]}}